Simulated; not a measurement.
{"formula": "CoF2·2H2O", "space_group": "P-1", "property": "electric field gradients and quadrupole couplings", "method": {"name": "r²SCAN+U+rVV10 (U = 2.3 eV on Co)", "program": "dft", "known_error": "In our tests on 74 crystals, none a known magnet or with a U, 83 quadrupole couplings lay typically 10% from the measured ones, but small ones can be far off, and in four salts with nearly degenerate d orbitals Fe's Mössbauer splittings were mostly 1.6 to 3 times too large."}, "notes": ["The gradients are for atoms at rest. Vzz is the tensor's principal value of largest size. A coupling is the size of eQVzz/h, for the isotope's tabulated quadrupole moment Q (Stone, IAEA, INDC(NDS)-0833, 2021). A site's number counts its element's sites in the structure's order.", "The gradients are those of the magnetic state, whose order, uneven filling of the orbitals or slight distortion can give a site a gradient or an asymmetry that the structure's symmetry forbids. Where it makes a site's atoms differ, the largest is given. An NQR line leaves out the hyperfine field of that order, which would split it.", "Our tests had no ²H. Where water or a CH₃, NH₃ or NH₄ group turns, a measured coupling is an average, and can be far smaller.", "The remaining notes are on the crystal's structure and ground state.", "In our tests on oxides, the gap in r²SCAN with a U missed measured ones by 0.5 eV on average, and was about as often too wide as too narrow.", "r²SCAN+U+rVV10 can choose the wrong magnetic order, or give one to a crystal that really has none.", "With a U, an order of the d orbitals can distort a crystal far more than it really does."], "caution": "Some of these results are doubtful; see the notes after them.", "values": {"sites": {"Co": {"Vzz_1e21_V_per_m2": -10.8, "asymmetry": 0.84, "Vzz_axis": "at 55° to its shortest bond (to O)", "isotope": "59Co", "quadrupole_coupling_size_MHz": 110, "highest_NQR_line_MHz": 21.7}, "O": {"Vzz_1e21_V_per_m2": -15.1, "asymmetry": 0.59, "isotope": "17O", "quadrupole_coupling_size_MHz": 9.32, "highest_NQR_line_MHz": 2.64}, "H1": {"Vzz_1e21_V_per_m2": 3.55, "asymmetry": 0.14, "isotope": "2H", "quadrupole_coupling_size_MHz": 0.245, "highest_NQR_line_MHz": 0.193}, "H2": {"Vzz_1e21_V_per_m2": 3.41, "asymmetry": 0.15, "isotope": "2H", "quadrupole_coupling_size_MHz": 0.236, "highest_NQR_line_MHz": 0.185}, "F": {"Vzz_1e21_V_per_m2": -3.88, "asymmetry": 0.48}}}, "structure": {"cell": {"a": 3.112, "b": 4.903, "c": 4.961, "alpha": 101.7, "beta": 96.34, "gamma": 96.57}, "sites": [["Co", "1a", 0, 0, 0], ["O", "2i", 0.0171, 0.7304, 0.2608], ["H", "2i", 0.1909, 0.4399, 0.76], ["H", "2i", 0.1929, 0.7653, 0.4438], ["F", "2i", 0.4219, 0.7818, 0.7711]], "relaxed_in": "r²SCAN+U+rVV10 (U = 2.3 eV on Co)", "starting_structure": "a calculated one, made by putting other elements into a structure from the Materials Project or the Crystallography Open Database and relaxing it with the learned potential PET-OMat"}, "ground_state": {"method": "r²SCAN+U+rVV10", "program": "dft", "energy_above_hull_meV_per_atom": 8, "magnetic_order": "antiferromagnetic"}, "notes_on_the_results": {"notes": ["By Löwdin's projections, Co's d orbitals hold 7.19 electrons, and dxy + dx²−y² − (dxz + dyz)/2 − dz² is −0.39, with z along the axis of Vzz. These counts move charge from anions to cations, so they compare only between sites with like neighbours, and to about 0.03 electron. A positive imbalance makes Vzz more positive, but uneven p orbitals, which aren't counted, often outweigh it.", "Where the asymmetry is near 1, Vzz's sign and axis say little.", "The remaining notes are on the crystal's structure and ground state.", "The crystal's relaxation began in space group C2/m with 9 atoms in the primitive cell, and didn't keep that symmetry.", "The electrons with a U may settle in several states, and this is the lowest that a search found in this cell."]}, "run_times": {"this_property": ["r²SCAN+U+rVV10 single point with electric field gradients (18 atoms, 288 k-points, spin-polarised): 36 s on 16 vCPUs (Intel Xeon).", "r²SCAN+U+rVV10 single point (18 atoms, 288 k-points, spin-polarised): 74 s on 16 vCPUs (Intel Xeon).", "Together these used 29 vCPU-minutes."]}}